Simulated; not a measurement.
{"formula": "TlCaCeBr6", "space_group": "P-31c", "property": "magnetic ground state among collinear orders", "method": {"name": "r²SCAN+U (U = 1 eV on Ce)", "program": "dft", "known_error": "On oxides and halides of Ce and uranium we have tested it on only two measured magnets, which are too few to give its error."}, "notes": ["The moments are spins alone, and a site's is that within a sphere whose radius is about 0.4 of its atom's shortest bond.", "The values with spin–orbit coupling rest on a further run, with no atom moved and the spins started along c. All the others leave it out. A small change in Ce's spin doesn't show that the coupling matters little.", "In our tests on UO₂, CeO₂ and CeF₃, the gap in r²SCAN+U was about 1 to 3 eV too narrow (against the measured gaps in Chen and Kaltsoyannis, J. Phys. Chem. C 126, 11426, 2022; Lukens et al., Chemical Science, 2023; and Itoh et al., Journal of Luminescence, 2009)."], "caution": "Some of these results are doubtful; see the notes after them.", "values": {"magnetic_order": "ferromagnetic", "kind_of_order_is_decided_in_this_method": false, "net_moment_μB_per_formula_unit": 1.0, "magnetisation_T": 0.034, "site_moments_μB": {"Ce": 1.01}, "with_spin_orbit": {"sizes_of_spin_moments_μB": {"Ce": 1.0}, "net_spin_moment_μB_per_formula_unit": 0.99}, "without_it_on_the_same_k_points": {"sizes_of_spin_moments_μB": {"Ce": 1.01}, "net_spin_moment_μB_per_formula_unit": 1.0}}, "structure": {"cell": {"a": 7.563, "c": 14.025}, "sites": [["Tl", "2b", 0, 0, 0], ["Ca", "2c", "1/3", "2/3", 0.25], ["Ce", "2d", "2/3", "1/3", 0.25], ["Br", "12i", 0.0027, 0.3686, 0.1324]], "relaxed_in": "r²SCAN+U (U = 1 eV on Ce)", "starting_structure": "a calculated one from the Alexandria database"}, "ground_state": {"method": "r²SCAN+U", "program": "dft", "energy_above_hull_meV_per_atom": 25}, "notes_on_the_results": {"notes": ["The magnetic order is undecided, since the lowest states are too close to rank with confidence. One of them has opposed spins and no net moment, and the values are for another. The spins lie 7.6 Å or more apart and hardly couple, so they would be paramagnetic at all but the lowest temperatures.", "This is the lowest state found from seven collinear starts. With the full k-points, and relaxed only where that promised a gain, the best other state, in which the share of Ce–Ce pairs that are opposed is none at 7.56 Å and all at 8.26 Å, lies within 0.1 meV per Ce of it.", "The electrons with a U may settle in several states, and this is the lowest that a search found in this cell. The moment on Ce is the spin alone, without the orbital moment, which opposes the spin and is usually larger. A run that starts from free atoms' orbitals, with high parallel spins, ends instead in another insulating state. That lies 24 meV per atom above the lowest state that a search of the orbitals finds, with both on a starting guess that a learned potential had relaxed and DFT hadn't."]}}